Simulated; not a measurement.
{"formula": "Sr2Au4Zn3Sn", "space_group": "P-4m2", "property": "electric field gradients and quadrupole couplings", "method": {"name": "r²SCAN", "program": "dft", "known_error": "These runs use's own PAW data, which differ from the ground state's."}, "notes": ["The gradients are for atoms at rest. Vzz is the tensor's principal value of largest size. A coupling is the size of eQVzz/h, for the isotope's tabulated quadrupole moment Q (Stone, IAEA, INDC(NDS)-0833, 2021). A site's number counts its element's sites in the structure's order.", "Spin–orbit coupling is left out, which can move the gradients at and beside Au and Sn. In our tests it moved some heavy elements' by next to nothing, and Bi's in Bi₂Se₃ by over half."], "caution": "Some of these results are doubtful; see the notes after them.", "values": {"sites": {"Sr": {"Vzz_1e21_V_per_m2": 1.53, "asymmetry": 0.59, "isotope": "87Sr", "quadrupole_coupling_size_MHz": 11.3, "highest_NQR_line_MHz": 1.83}, "Au1": {"Vzz_1e21_V_per_m2": 20.3, "asymmetry": 0.0, "Vzz_axis": "along c", "isotope": "197Au", "quadrupole_coupling_size_MHz": 268, "highest_NQR_line_MHz": 134}, "Au2": {"Vzz_1e21_V_per_m2": 16.9, "asymmetry": 0.0, "Vzz_axis": "along c", "isotope": "197Au", "quadrupole_coupling_size_MHz": 224, "highest_NQR_line_MHz": 112}, "Au3": {"Vzz_1e21_V_per_m2": 15.0, "asymmetry": 0.12, "Vzz_axis": "at right angles to c", "isotope": "197Au", "quadrupole_coupling_size_MHz": 198, "highest_NQR_line_MHz": 99.2}, "Zn1": {"Vzz_1e21_V_per_m2": 0.47, "asymmetry": 0.0, "isotope": "67Zn", "quadrupole_coupling_size_MHz": 1.39, "highest_NQR_line_MHz": 0.416}, "Zn2": {"Vzz_1e21_V_per_m2": -3.6, "asymmetry": 0.1, "isotope": "67Zn", "quadrupole_coupling_size_MHz": 10.6, "highest_NQR_line_MHz": 3.18}, "Sn": {"Vzz_1e21_V_per_m2": -7.52, "asymmetry": 0.0}}}, "structure": {"cell": {"a": 4.56, "c": 10.631}, "sites": [["Sr", "2g", 0, 0.5, 0.2402], ["Au", "1a", 0, 0, 0], ["Au", "1b", 0.5, 0.5, 0], ["Au", "2g", 0, 0.5, 0.6423], ["Zn", "1c", 0.5, 0.5, 0.5], ["Zn", "2g", 0, 0.5, 0.8809], ["Sn", "1d", 0, 0, 0.5]], "relaxed_in": "r²SCAN", "starting_structure": "a calculated one from the Alexandria database"}, "ground_state": {"method": "r²SCAN", "program": "dft", "energy_above_hull_meV_per_atom": 27, "magnetic_order": "none"}, "notes_on_the_results": {"notes": ["By Löwdin's projections in the DFT code, Au1's d orbitals hold 9.77 electrons, and dxy + dx²−y² − (dxz + dyz)/2 − dz² is 0.00, with z along the axis of Vzz; Au2's d orbitals hold 9.77 electrons, and dxy + dx²−y² − (dxz + dyz)/2 − dz² is 0.00, with z along the axis of Vzz; Au3's d orbitals hold 9.68 electrons, and dxy + dx²−y² − (dxz + dyz)/2 − dz² is −0.01, with z along the axis of Vzz. These counts move charge from anions to cations, so they compare only between sites with like neighbours, and to about 0.03 electron. A positive imbalance makes Vzz more positive, but uneven p orbitals, which aren't counted, often outweigh it.", "The gradient at Au1, Au2 and Au3 is less sure than the known error says. Those of linear gold(I) were 11 to 38% too small, and those of square-planar gold(III) up to 1.9 mm/s off, most of all where the measured one is near zero.", "At Sr, Zn1, Zn2 and Sn, a coarser mesh of k-points may change the gradient by up to a quarter, or by 0.04 × 10²¹ V/m² where it is small."]}, "run_times": {"this_property": ["r²SCAN single point with electric field gradients (10 atoms, 1,800 k-points): 3.5 min on 4 vCPUs (Intel Xeon).", "r²SCAN single point with electric field gradients on a coarser k-mesh as a check (10 atoms, 784 k-points): 77 s on 4 vCPUs (Intel Xeon).", "r²SCAN single point (10 atoms, 384 k-points): 39 s on 4 vCPUs (AMD EPYC).", "Together these used 22 vCPU-minutes."]}}